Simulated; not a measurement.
{"formula": "C7H11NO5", "space_group": "P-1", "property": "electric field gradients and quadrupole couplings", "method": {"name": "r²SCAN+rVV10", "program": "dft", "known_error": "In our tests on 74 crystals, 83 quadrupole couplings of various elements lay typically 10% from the measured ones, and within 25% four times in five, though small ones can be far off."}, "notes": ["The gradients are for atoms at rest. Vzz is the tensor's principal value of largest size. A coupling is the size of eQVzz/h, for the isotope's tabulated quadrupole moment Q (Stone, IAEA, INDC(NDS)-0833, 2021). A site's number counts its element's sites in the structure's order.", "Our tests had no ²H, and no ¹⁴N in a molecule. Where water or a CH₃, NH₃ or NH₄ group turns, a measured coupling is an average, and can be far smaller.", "The remaining notes are on the crystal's structure and ground state.", "In a crystal of molecules, the gap in r²SCAN+rVV10 was typically 35 to 45% narrower than by G₀W₀ in our tests."], "caution": "Some of these results are doubtful; see the notes after them.", "structure": {"cell": {"a": 6.58, "b": 6.964, "c": 9.688, "alpha": 73.51, "beta": 80.11, "gamma": 73.94}, "sites": [["C", "2i", 0.0343, 0.2064, 0.0454], ["C", "2i", 0.1975, 0.7381, 0.8883], ["C", "2i", 0.2052, 0.0345, 0.6879], ["C", "2i", 0.2251, 0.1316, 0.541], ["C", "2i", 0.2544, 0.7114, 0.6386], ["C", "2i", 0.2623, 0.011, 0.4414], ["C", "2i", 0.2751, 0.8015, 0.4919], ["H", "2i", 0.1421, 0.5414, 0.1787], ["H", "2i", 0.174, 0.1193, 0.7702], ["H", "2i", 0.225, 0.3889, 0.3958], ["H", "2i", 0.2539, 0.5716, 0.908], ["H", "2i", 0.2647, 0.5487, 0.6838], ["H", "2i", 0.295, 0.7944, 0.9413], ["H", "2i", 0.2779, 0.0816, 0.3262], ["H", "2i", 0.3034, 0.706, 0.4167], ["H", "2i", 0.3618, 0.5642, 0.2038], ["H", "2i", 0.3519, 0.2503, 0.8795], ["H", "2i", 0.4074, 0.8813, 0.1316], ["O", "2i", 0.0708, 0.3118, 0.9181], ["O", "2i", 0.164, 0.0642, 0.1173], ["O", "2i", 0.2079, 0.3333, 0.5052], ["O", "2i", 0.269, 0.4671, 0.2303], ["O", "2i", 0.5038, 0.7475, 0.1668], ["N", "2i", 0.2229, 0.8301, 0.7324]], "relaxed_in": "r²SCAN+rVV10", "starting_structure": "a measured one from the Crystallography Open Database"}, "values": {"sites": {"C1": {"Vzz_1e21_V_per_m2": 3.58, "asymmetry": 0.14}, "C2": {"Vzz_1e21_V_per_m2": 3.91, "asymmetry": 0.22}, "C3": {"Vzz_1e21_V_per_m2": -2.8, "asymmetry": 0.28}, "C4": {"Vzz_1e21_V_per_m2": -3.08, "asymmetry": 0.46}, "C5": {"Vzz_1e21_V_per_m2": -3.0, "asymmetry": 0.21}, "C6": {"Vzz_1e21_V_per_m2": 3.23, "asymmetry": 0.22}, "C7": {"Vzz_1e21_V_per_m2": 3.28, "asymmetry": 0.17}, "H1": {"Vzz_1e21_V_per_m2": 3.17, "asymmetry": 0.13, "isotope": "2H", "quadrupole_coupling_size_MHz": 0.219, "highest_NQR_line_MHz": 0.172}, "H2": {"Vzz_1e21_V_per_m2": 2.66, "asymmetry": 0.12, "isotope": "2H", "quadrupole_coupling_size_MHz": 0.184, "highest_NQR_line_MHz": 0.143}, "H3": {"Vzz_1e21_V_per_m2": 2.06, "asymmetry": 0.19, "isotope": "2H", "quadrupole_coupling_size_MHz": 0.142, "highest_NQR_line_MHz": 0.113}, "H4": {"Vzz_1e21_V_per_m2": 2.71, "asymmetry": 0.12, "isotope": "2H", "quadrupole_coupling_size_MHz": 0.187, "highest_NQR_line_MHz": 0.146}, "H5": {"Vzz_1e21_V_per_m2": 2.8, "asymmetry": 0.11, "isotope": "2H", "quadrupole_coupling_size_MHz": 0.193, "highest_NQR_line_MHz": 0.15}, "H6": {"Vzz_1e21_V_per_m2": 2.65, "asymmetry": 0.1, "isotope": "2H", "quadrupole_coupling_size_MHz": 0.183, "highest_NQR_line_MHz": 0.142}, "H7": {"Vzz_1e21_V_per_m2": 2.73, "asymmetry": 0.05, "isotope": "2H", "quadrupole_coupling_size_MHz": 0.189, "highest_NQR_line_MHz": 0.144}, "H8": {"Vzz_1e21_V_per_m2": 2.87, "asymmetry": 0.05, "isotope": "2H", "quadrupole_coupling_size_MHz": 0.198, "highest_NQR_line_MHz": 0.151}, "H9": {"Vzz_1e21_V_per_m2": 3.16, "asymmetry": 0.13, "isotope": "2H", "quadrupole_coupling_size_MHz": 0.218, "highest_NQR_line_MHz": 0.171}, "H10": {"Vzz_1e21_V_per_m2": 3.4, "asymmetry": 0.12, "isotope": "2H", "quadrupole_coupling_size_MHz": 0.235, "highest_NQR_line_MHz": 0.184}, "H11": {"Vzz_1e21_V_per_m2": 3.56, "asymmetry": 0.11, "isotope": "2H", "quadrupole_coupling_size_MHz": 0.246, "highest_NQR_line_MHz": 0.191}, "O1": {"Vzz_1e21_V_per_m2": -10.8, "asymmetry": 0.86, "isotope": "17O", "quadrupole_coupling_size_MHz": 6.66, "highest_NQR_line_MHz": 1.8}, "O2": {"Vzz_1e21_V_per_m2": -13.3, "asymmetry": 0.39, "isotope": "17O", "quadrupole_coupling_size_MHz": 8.22, "highest_NQR_line_MHz": 2.4}, "O3": {"Vzz_1e21_V_per_m2": 14.5, "asymmetry": 0.41, "isotope": "17O", "quadrupole_coupling_size_MHz": 8.99, "highest_NQR_line_MHz": 2.62}, "O4": {"Vzz_1e21_V_per_m2": -12.2, "asymmetry": 0.81, "isotope": "17O", "quadrupole_coupling_size_MHz": 7.56, "highest_NQR_line_MHz": 2.06}, "O5": {"Vzz_1e21_V_per_m2": -13.2, "asymmetry": 0.82, "isotope": "17O", "quadrupole_coupling_size_MHz": 8.16, "highest_NQR_line_MHz": 2.22}, "N": {"Vzz_1e21_V_per_m2": -1.84, "asymmetry": 0.18, "Vzz_axis": "at 86° to its shortest bond (to C)", "isotope": "14N", "quadrupole_coupling_size_MHz": 0.909, "highest_NQR_line_MHz": 0.722}}}, "ground_state": {"method": "r²SCAN+rVV10", "program": "dft", "energy_above_hull_meV_per_atom": 162, "magnetic_order": "none"}, "notes_on_the_results": {"notes": ["By Löwdin's projections, N's p orbital along the axis of Vzz holds 1.35 electrons, and the two across it 1.21 each on average. These counts move charge from anions to cations, so they compare only between sites with like neighbours, and to about 0.03 electron. In our tests an imbalance of under 0.2 electron followed the gradient poorly.", "Where the asymmetry is near 1, Vzz's sign and axis say little.", "The remaining notes are on the crystal's structure and ground state.", "Its volume ends 6% smaller than in the measured structure from which it began. The calculation leaves out thermal and zero-point expansion."]}, "run_times": {"this_property": ["r²SCAN+rVV10 single point with electric field gradients (48 atoms, 112 k-points): 23 s on 16 vCPUs (Intel Xeon).", "r²SCAN+rVV10 single point (48 atoms, 112 k-points): 32 s on 16 vCPUs (AMD EPYC).", "Together these used 15 vCPU-minutes."]}}